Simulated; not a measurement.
{"formula": "Cs2Rb3F6", "space_group": "C2/m", "property": "band gap", "method": {"name": "HSE06, without phonons or spin–orbit coupling", "program": "dft", "known_error": "In our tests HSE06 and r²SCAN disagreed on which magnets are half-metals, as on Co₂MnSi and Co₂FeSi, and we have no test of one spin's gap against measurement."}, "notes": ["HSE06 exaggerates a metal's splitting of the spins, and can make a half-metal of one that really has no such gap, or no moments.", "The calculation keeps the crystal's symmetry, so it could miss a gap that needs orbitals or charges to order, or atoms to pair.", "The remaining notes are on the crystal's structure and ground state.", "r²SCAN can give a metal moments that are too large, or that the real one lacks, and can choose the wrong order."], "caution": "The crystal's structure or ground state is in some doubt; see the notes after the results.", "values": {"band_gap_eV": 0.0, "gap_of_one_spin_eV": 8.04, "sizes_of_the_largest_moments_within_atomic_spheres_μB": {"F": 0.17}}, "structure": {"cell": {"a": 7.185, "b": 12.052, "c": 7.15, "beta": 110.07}, "sites": [["Cs", "4g", 0, 0.1738, 0], ["Rb", "2c", 0, 0, 0.5], ["Rb", "4h", 0, 0.3468, 0.5], ["F", "4i", 0.2287, 0, 0.2624], ["F", "8j", 0.2297, 0.1767, 0.7151]], "relaxed_in": "r²SCAN", "starting_structure": "a calculated one from the Alexandria database"}, "ground_state": {"method": "r²SCAN", "program": "dft", "energy_above_hull_meV_per_atom": 79, "band_gap_eV": 0.0, "magnetic_order": "ferromagnetic", "kind_of_order_is_decided_in_this_method": false}, "notes_on_the_results": {"notes": ["It is a half-metal in HSE06: the majority spin has a gap of 8.04 eV, with the Fermi level about 0.8 eV above the gap's lower edge.", "In r²SCAN it is a half-metal too.", "The remaining notes are on the crystal's structure and ground state.", "The magnetic order is undecided, since the lowest states are too close to rank with confidence.", "The crystal's carriers and moments are those of holes in its anions' p bands. A functional without exact exchange spreads such holes too far, and so can a hybrid on the same symmetric structure. A real crystal would probably trap them, on single anions or in bonds between two, and not be a magnetic metal."]}, "run_times": {"this_property": ["HSE06 single point with band energies (11 atoms, 63 k-points, bands at 15 k-points, spin-polarised): 95 s on 16 vCPUs (Intel Xeon)."]}}